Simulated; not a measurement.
{"material": "amorphous Mg₀.₇Hf₀.₃O₁.₃ on monolayer MoS₂", "family": "amorphous insulators on monolayer channels", "design": {"channel": "MoS2", "host": "Mg", "guest": "Hf", "share": 0.3, "nitrogen": 0}, "what": "one periodic stack of amorphous Mg₀.₇Hf₀.₃O₁.₃ and monolayer MoS₂, with two interfaces", "formula": "Hf17Mg39Mo12H8O77S24", "method": "A stack is periodic, with one perfect trigonal prismatic sheet of 12 formula units between the two faces of a film of the insulator. The film was melted and quenched alone by the learned potential PET-MAD, with every mass set to 25 u, and four hydrogens on each face, which extra anions balance (two H₂O in an oxide). Restraints kept it within 21 Å, the anions apart, and each hydrogen on an anion near its face. That potential, with D3's dispersion, laid the sheet on the film and set the stack's height. Then r²SCAN+rVV10 relaxed its atoms for up to about eight steps at Γ, and r²SCAN at one other k-point lined up the sheet and the film's middle by the potentials at their atoms. The insulator's edges are medians over 6 cells of the glass alone, which PET-MAD quenched and r²SCAN relaxed. They are from PBE0 with 1/ε∞ of exact exchange, in one snapshot of PET-MAD's zero-point and 300 K vibrations. The sheet is cut from the 2H crystal, as r²SCAN+rVV10 relaxes that. Its edges are the free sheet's in HSE06, each moved as spin–orbit coupling moves r²SCAN's. The code is our DFT code, but for the crystal, the spin–orbit shifts and the glass's ε∞, which are VASP's.", "check_against_measurements": {"summary": "This method failed its check, against 20 barriers for holes by photoemission on MoS₂ and WS₂ of one or more layers. A change of insulator was 1.31 eV off (root mean square), where 0.5 was allowed and predicting no change gives 1.28. The values were 1.0 eV off, and the worst, one each of TiO₂ and ZnO, 2.5 eV. Three changes of channel on silica were 0.95 eV off, against 0.57. Six conduction edges by internal photoemission were from 0.4 eV too low to 1.4 eV too high. These figures are from before hydrogen was tethered to the anions in the melt. The channel's gap, which the barrier for electrons subtracts, is unchecked, as are the density, the permittivity and the bonds.", "properties": {}}, "caveats": ["The barriers rest on the dipoles of the film's faces, which the potential and the assumed amount of hydrogen set, and the standard errors leave that out. The potential feels no long-range field, and nothing keeps a film unpolarised. So a stack's barriers are for the film's middle, between faces whose own can differ by 2 eV. An insulator that is grown on a sheet may meet it quite differently, and its screening of the sheet's gap isn't included.", "A stack has a gap if r²SCAN gives it over 0.3 eV at its one k-point. The others are averaged in, and the mean is unsound if they are the majority.", "By our own rule, a cell is partly crystallised if its cations' strongest Bragg peak is over half a perfect crystal's. Glassy ones have 0.15 to 0.4 of it, and some lie between.", "The hybrid's gaps of these glasses can miss those of real films by about 2 eV either way. Silica's is 9.9 eV against a measured 8.9 (Afanas'ev and Stesmans, 2000).", "The quick quench leaves defects in some films, such as molecules of water, or silicon with under four anions."], "this_stack": {"electron_barrier_ev": 2.767, "hole_barrier_ev": 1.141, "r2scan_gap_at_one_k_point_ev": 1.535}, "mean_of_all_stacks": {"electron_barrier_ev": 3.022, "hole_barrier_ev": 0.886, "percent_with_a_gap": 100.0}, "partly_crystallised": false, "strongest_bragg_peak_of_the_cations": 0.225, "closest_pair_across_without_hydrogen": {"atoms": "S–O", "angstrom": 2.67}, "hydrogens_on_no_anion": 0, "oxygens_with_two_or_more_hydrogens": 0, "quench_ps": 14.7, "structure_from_learned_potential": {"lattice_angstrom": [[11.0, 0.0, 0.0], [-5.5, 9.526, 0.0], [0.0, 0.0, 24.212]], "sites_fractional": [["Mo", 0.1276, 0.6416, 0.0601], ["S", 0.7931, 0.3072, 0.9949], ["S", 0.7896, 0.3077, 0.1224], ["Mo", 0.2939, 0.9757, 0.0597], ["S", 0.9604, 0.6415, 0.9968], ["S", 0.9569, 0.6389, 0.1229], ["Mo", 0.1269, 0.1431, 0.0608], ["S", 0.7935, 0.8101, 0.9959], ["S", 0.7923, 0.8079, 0.1248], ["Mo", 0.293, 0.4755, 0.0601], ["S", 0.9568, 0.141, 0.9983], ["S", 0.959, 0.1424, 0.1251], ["Mo", 0.4602, 0.8096, 0.0591], ["S", 0.1264, 0.4746, 0.9957], ["S", 0.127, 0.4763, 0.1246], ["Mo", 0.4601, 0.3092, 0.0597], ["S", 0.1254, 0.9764, 0.9962], ["S", 0.127, 0.9753, 0.1244], ["Mo", 0.6262, 0.6417, 0.0596], ["S", 0.2933, 0.3093, 0.9964], ["S", 0.2945, 0.3102, 0.1245], ["Mo", 0.7908, 0.974, 0.0609], ["S", 0.4589, 0.6415, 0.9953], ["S", 0.4592, 0.6439, 0.1234], ["Mo", 0.6251, 0.1405, 0.059], ["S", 0.2931, 0.809, 0.9952], ["S", 0.2948, 0.8098, 0.1235], ["Mo", 0.7903, 0.4733, 0.0585], ["S", 0.4595, 0.1425, 0.9951], ["S", 0.46, 0.1423, 0.1237], ["Mo", 0.9588, 0.8085, 0.0605], ["S", 0.6249, 0.4753, 0.9947], ["S", 0.6273, 0.4748, 0.1233], ["Mo", 0.9595, 0.3096, 0.0604], ["S", 0.6275, 0.9752, 0.9953], ["S", 0.6245, 0.9753, 0.124], ["O", 0.1018, 0.1731, 0.8915], ["O", 0.0164, 0.5799, 0.7825], ["O", 0.4234, 0.391, 0.7924], ["O", 0.9934, 0.4923, 0.4725], ["O", 0.6261, 0.47, 0.674], ["Hf", 0.7476, 0.1321, 0.4204], ["O", 0.8569, 0.6246, 0.284], ["O", 0.1541, 0.7758, 0.3226], ["O", 0.0099, 0.0012, 0.598], ["O", 0.7488, 0.4747, 0.4652], ["Mg", 0.428, 0.9713, 0.4398], ["Hf", 0.8721, 0.9799, 0.654], ["Hf", 0.4761, 0.1266, 0.324], ["Mg", 0.9636, 0.2116, 0.7496], ["Mg", 0.7618, 0.8615, 0.7738], ["Mg", 0.7941, 0.082, 0.5508], ["O", 0.0395, 0.0924, 0.7084], ["Hf", 0.814, 0.3837, 0.5212], ["O", 0.3258, 0.1185, 0.2755], ["Mg", 0.8318, 0.3897, 0.7652], ["O", 0.7807, 0.1229, 0.3369], ["O", 0.2626, 0.4798, 0.8539], ["Mg", 0.0616, 0.6103, 0.4019], ["O", 0.975, 0.6846, 0.6806], ["O", 0.1655, 0.0781, 0.8121], ["O", 0.5002, 0.673, 0.467], ["Mg", 0.7894, 0.634, 0.7018], ["Hf", 0.101, 0.3821, 0.485], ["Mg", 0.6951, 0.8331, 0.4499], ["O", 0.5253, 0.5316, 0.2383], ["Mg", 0.6445, 0.402, 0.3964], ["Mg", 0.756, 0.0969, 0.8283], ["Mg", 0.827, 0.3152, 0.31], ["O", 0.1526, 0.5641, 0.6535], ["O", 0.3919, 0.0981, 0.4876], ["O", 0.8306, 0.9744, 0.8446], ["O", 0.6188, 0.2023, 0.4008], ["O", 0.6428, 0.3276, 0.3107], ["O", 0.2317, 0.5417, 0.5382], ["Mg", 0.0915, 0.4618, 0.8137], ["Mg", 0.222, 0.2757, 0.6994], ["O", 0.5156, 0.9032, 0.6952], ["Mg", 0.3247, 0.7683, 0.338], ["Hf", 0.2923, 0.1863, 0.446], ["O", 0.4639, 0.4882, 0.572], ["O", 0.1838, 0.25, 0.5002], ["Mg", 0.0329, 0.6809, 0.6042], ["O", 0.302, 0.1154, 0.5831], ["O", 0.4663, 0.3846, 0.4374], ["Mg", 0.4613, 0.8526, 0.7727], ["Hf", 0.1428, 0.6952, 0.7167], ["O", 0.234, 0.9036, 0.7252], ["O", 0.7571, 0.7948, 0.6939], ["Mg", 0.2345, 0.2763, 0.8314], ["O", 0.2635, 0.776, 0.4191], ["O", 0.626, 0.2253, 0.7419], ["O", 0.2392, 0.4941, 0.423], ["Mg", 0.8863, 0.8733, 0.5412], ["O", 0.8211, 0.1325, 0.6316], ["O", 0.0133, 0.7706, 0.5377], ["Mg", 0.5261, 0.1481, 0.5467], ["O", 0.1129, 0.7648, 0.2151], ["O", 0.953, 0.291, 0.548], ["O", 0.3349, 0.0652, 0.3853], ["O", 0.5947, 0.9373, 0.4199], ["Hf", 0.3768, 0.5464, 0.7716], ["Mg", 0.4177, 0.8711, 0.6061], ["Mg", 0.1395, 0.8926, 0.3853], ["O", 0.2281, 0.8482, 0.614], ["Mg", 0.1146, 0.3579, 0.3605], ["O", 0.3757, 0.2322, 0.6873], ["Hf", 0.8441, 0.7672, 0.3376], ["O", 0.3938, 0.5288, 0.6905], ["O", 0.7402, 0.5097, 0.7735], ["Mg", 0.5575, 0.7456, 0.681], ["O", 0.2561, 0.6311, 0.2604], ["Hf", 0.2229, 0.9349, 0.5352], ["Hf", 0.9874, 0.3688, 0.629], ["O", 0.2845, 0.6688, 0.7677], ["O", 0.6218, 0.35, 0.5565], ["O", 0.8408, 0.9982, 0.4921], ["O", 0.7333, 0.8818, 0.5896], ["O", 0.5545, 0.7304, 0.7736], ["O", 0.1662, 0.3556, 0.7639], ["O", 0.3763, 0.8768, 0.5232], ["O", 0.1581, 0.1792, 0.3881], ["O", 0.843, 0.9141, 0.3924], ["O", 0.9199, 0.4035, 0.2398], ["Mg", 0.9085, 0.0392, 0.3177], ["O", 0.7005, 0.1696, 0.5067], ["O", 0.4768, 0.9535, 0.3106], ["Mg", 0.2257, 0.2036, 0.3117], ["Mg", 0.1019, 0.9677, 0.7456], ["Hf", 0.5458, 0.3553, 0.7396], ["O", 0.7715, 0.0421, 0.7413], ["O", 0.1567, 0.319, 0.6275], ["Mg", 0.3939, 0.5693, 0.277], ["O", 0.8901, 0.3196, 0.7014], ["Hf", 0.0359, 0.6167, 0.2694], ["Mg", 0.324, 0.0367, 0.6566], ["O", 0.5514, 0.9896, 0.8311], ["Mg", 0.3298, 0.6947, 0.4788], ["Hf", 0.6646, 0.1085, 0.6878], ["O", 0.9296, 0.8356, 0.7865], ["O", 0.0112, 0.4711, 0.3411], ["Mg", 0.6211, 0.9008, 0.3314], ["Hf", 0.3185, 0.5242, 0.6083], ["Mg", 0.8861, 0.6756, 0.4736], ["Mg", 0.1669, 0.9219, 0.2648], ["O", 0.9016, 0.2903, 0.8142], ["Mg", 0.5011, 0.3531, 0.6157], ["O", 0.0363, 0.9433, 0.3157], ["O", 0.9685, 0.7694, 0.8834], ["O", 0.4631, 0.7251, 0.6077], ["Hf", 0.0005, 0.9667, 0.8591], ["Mg", 0.9036, 0.6578, 0.8141], ["Hf", 0.443, 0.5459, 0.395], ["O", 0.7341, 0.6998, 0.506], ["O", 0.7519, 0.8532, 0.2929], ["O", 0.9056, 0.4769, 0.5933], ["O", 0.3251, 0.4146, 0.3305], ["Mg", 0.5911, 0.4804, 0.5062], ["O", 0.4627, 0.6992, 0.343], ["Mg", 0.5867, 0.7078, 0.5513], ["O", 0.123, 0.9848, 0.4684], ["Mg", 0.6518, 0.4979, 0.2831], ["O", 0.9665, 0.2414, 0.4259], ["O", 0.9567, 0.7204, 0.4002], ["O", 0.5268, 0.0826, 0.6238], ["O", 0.643, 0.5773, 0.3616], ["Mg", 0.1638, 0.1784, 0.5753], ["Mg", 0.9938, 0.064, 0.4391], ["O", 0.0595, 0.225, 0.2905], ["H", 0.0436, 0.2654, 0.2579], ["H", 0.2811, 0.6948, 0.2293], ["H", 0.8769, 0.3751, 0.204], ["H", 0.5673, 0.5833, 0.2052], ["H", 0.4972, 0.0075, 0.8576], ["H", 0.0618, 0.2051, 0.9192], ["H", 0.3022, 0.5258, 0.8885], ["H", 0.9771, 0.7385, 0.9198]]}, "structure_after_r2scan": {"lattice_angstrom": [[11.0, 0.0, 0.0], [-5.5, 9.526, 0.0], [0.0, 0.0, 24.212]], "sites_fractional": [["Mo", 0.1011, 0.6018, 0.0637], ["S", 0.7669, 0.2669, 0.9991], ["S", 0.7653, 0.2673, 0.1276], ["Mo", 0.2672, 0.9345, 0.0639], ["S", 0.9343, 0.6019, 0.9996], ["S", 0.9331, 0.6001, 0.1279], ["Mo", 0.1009, 0.1027, 0.0648], ["S", 0.7671, 0.7683, 1.0], ["S", 0.7666, 0.7667, 0.1292], ["Mo", 0.2672, 0.4346, 0.0641], ["S", 0.9325, 0.1001, 0.0009], ["S", 0.9333, 0.1018, 0.1294], ["Mo", 0.4338, 0.7683, 0.0624], ["S", 0.1004, 0.434, 0.9993], ["S", 0.1009, 0.4355, 0.1286], ["Mo", 0.4342, 0.2679, 0.0647], ["S", 0.1006, 0.9375, 0.0], ["S", 0.1012, 0.935, 0.1289], ["Mo", 0.6006, 0.6008, 0.064], ["S", 0.2684, 0.2682, 0.0005], ["S", 0.2681, 0.2692, 0.1296], ["Mo", 0.7664, 0.9338, 0.0648], ["S", 0.4336, 0.5999, 0.999], ["S", 0.4337, 0.6027, 0.1278], ["Mo", 0.5997, 0.1, 0.0636], ["S", 0.2665, 0.7684, 0.9985], ["S", 0.2681, 0.7681, 0.1277], ["Mo", 0.7662, 0.4342, 0.0629], ["S", 0.4338, 0.1017, 0.9995], ["S", 0.4341, 0.1002, 0.1287], ["Mo", 0.934, 0.7684, 0.0645], ["S", 0.599, 0.4339, 0.9992], ["S", 0.6017, 0.4349, 0.1287], ["Mo", 0.9337, 0.2683, 0.0642], ["S", 0.6022, 0.935, 0.9989], ["S", 0.5983, 0.9331, 0.1286], ["O", 0.0954, 0.1828, 0.8924], ["O", 0.0216, 0.5942, 0.7814], ["O", 0.4276, 0.3991, 0.7924], ["O", 0.0048, 0.4951, 0.4703], ["O", 0.6315, 0.4793, 0.673], ["Hf", 0.7732, 0.1433, 0.4212], ["O", 0.8587, 0.6231, 0.2854], ["O", 0.1609, 0.7864, 0.3172], ["O", 0.0168, 0.017, 0.5981], ["O", 0.7642, 0.5048, 0.4681], ["Mg", 0.4288, 0.9662, 0.4397], ["Hf", 0.8791, 0.9943, 0.6543], ["Hf", 0.465, 0.1217, 0.3106], ["Mg", 0.9711, 0.2272, 0.7482], ["Mg", 0.7667, 0.8732, 0.7732], ["Mg", 0.8018, 0.0941, 0.5505], ["O", 0.0473, 0.105, 0.7092], ["Hf", 0.8217, 0.3946, 0.5164], ["O", 0.3127, 0.1123, 0.2657], ["Mg", 0.8393, 0.4042, 0.7632], ["O", 0.7867, 0.1216, 0.3366], ["O", 0.2672, 0.4901, 0.8544], ["Mg", 0.0634, 0.6144, 0.4026], ["O", 0.9783, 0.689, 0.679], ["O", 0.1728, 0.0871, 0.8161], ["O", 0.506, 0.682, 0.4641], ["Mg", 0.794, 0.6442, 0.7], ["Hf", 0.1111, 0.3847, 0.4841], ["Mg", 0.6988, 0.844, 0.4492], ["O", 0.566, 0.5873, 0.2395], ["Mg", 0.6635, 0.426, 0.3989], ["Mg", 0.7598, 0.109, 0.8245], ["Mg", 0.8189, 0.3198, 0.3213], ["O", 0.1601, 0.5755, 0.6515], ["O", 0.4036, 0.1033, 0.4852], ["O", 0.8322, 0.9855, 0.8446], ["O", 0.7308, 0.2903, 0.4002], ["O", 0.6258, 0.3186, 0.3053], ["O", 0.2401, 0.5458, 0.5366], ["Mg", 0.1004, 0.4784, 0.8115], ["Mg", 0.2297, 0.2889, 0.6988], ["O", 0.5218, 0.9147, 0.6952], ["Mg", 0.3277, 0.7728, 0.3346], ["Hf", 0.3076, 0.1946, 0.4436], ["O", 0.4733, 0.5012, 0.5718], ["O", 0.1947, 0.2526, 0.4977], ["Mg", 0.0376, 0.6889, 0.6024], ["O", 0.3114, 0.1249, 0.5808], ["O", 0.4781, 0.3949, 0.4368], ["Mg", 0.462, 0.8609, 0.7722], ["Hf", 0.1485, 0.7061, 0.7145], ["O", 0.2392, 0.9141, 0.725], ["O", 0.7644, 0.807, 0.6935], ["Mg", 0.2364, 0.2865, 0.8318], ["O", 0.2662, 0.7792, 0.4157], ["O", 0.6326, 0.2375, 0.7411], ["O", 0.2489, 0.4984, 0.4216], ["Mg", 0.8922, 0.8905, 0.5416], ["O", 0.8292, 0.1469, 0.6314], ["O", 0.0197, 0.7865, 0.5377], ["Mg", 0.5356, 0.1605, 0.5455], ["O", 0.1019, 0.753, 0.2108], ["O", 0.9632, 0.2969, 0.5463], ["O", 0.3627, 0.0778, 0.3814], ["O", 0.6003, 0.9553, 0.4177], ["Hf", 0.3837, 0.5562, 0.7716], ["Mg", 0.424, 0.8807, 0.6056], ["Mg", 0.1511, 0.9028, 0.382], ["O", 0.2339, 0.8579, 0.6137], ["Mg", 0.1251, 0.3685, 0.358], ["O", 0.3809, 0.2412, 0.6865], ["Hf", 0.8486, 0.7721, 0.337], ["O", 0.3997, 0.5369, 0.6909], ["O", 0.7443, 0.522, 0.7727], ["Mg", 0.5629, 0.7557, 0.6819], ["O", 0.256, 0.6297, 0.2581], ["Hf", 0.2307, 0.9427, 0.534], ["Hf", 0.995, 0.38, 0.6267], ["O", 0.2862, 0.6745, 0.7669], ["O", 0.629, 0.3609, 0.554], ["O", 0.8484, 0.0157, 0.4886], ["O", 0.7403, 0.8985, 0.5893], ["O", 0.5596, 0.7424, 0.7736], ["O", 0.1723, 0.3667, 0.764], ["O", 0.3745, 0.874, 0.5216], ["O", 0.1752, 0.1776, 0.3843], ["O", 0.8474, 0.9164, 0.3918], ["O", 0.9058, 0.3952, 0.2454], ["Mg", 0.9112, 0.0438, 0.3137], ["O", 0.7072, 0.1782, 0.5055], ["O", 0.4807, 0.955, 0.3019], ["Mg", 0.2279, 0.21, 0.3065], ["Mg", 0.1128, 0.9838, 0.7474], ["Hf", 0.551, 0.366, 0.7386], ["O", 0.7797, 0.0547, 0.7401], ["O", 0.1651, 0.3302, 0.6267], ["Mg", 0.4035, 0.5804, 0.2751], ["O", 0.8997, 0.3354, 0.6999], ["Hf", 0.0341, 0.6116, 0.2703], ["Mg", 0.3292, 0.0469, 0.6556], ["O", 0.5543, 0.005, 0.8286], ["Mg", 0.3302, 0.6945, 0.4764], ["Hf", 0.6702, 0.1198, 0.6868], ["O", 0.937, 0.8501, 0.7872], ["O", 0.0271, 0.4847, 0.3398], ["Mg", 0.6259, 0.911, 0.3297], ["Hf", 0.3257, 0.5347, 0.6078], ["Mg", 0.8964, 0.7022, 0.4724], ["Mg", 0.1524, 0.9151, 0.2587], ["O", 0.9082, 0.3041, 0.8132], ["Mg", 0.51, 0.3638, 0.6141], ["O", 0.0354, 0.9471, 0.3115], ["O", 0.9591, 0.7742, 0.8853], ["O", 0.4696, 0.7355, 0.6085], ["Hf", 0.0001, 0.9752, 0.8592], ["Mg", 0.9072, 0.669, 0.8136], ["Hf", 0.4503, 0.5537, 0.3935], ["O", 0.7414, 0.7207, 0.506], ["O", 0.7535, 0.8554, 0.2902], ["O", 0.9138, 0.4854, 0.5888], ["O", 0.3347, 0.4213, 0.3264], ["Mg", 0.6007, 0.4973, 0.5069], ["O", 0.4679, 0.7072, 0.342], ["Mg", 0.5937, 0.7225, 0.5519], ["O", 0.1366, 0.9886, 0.4638], ["Mg", 0.6524, 0.5002, 0.2828], ["O", 0.9884, 0.2463, 0.4217], ["O", 0.9659, 0.7308, 0.398], ["O", 0.5346, 0.0932, 0.6225], ["O", 0.6506, 0.5856, 0.3607], ["Mg", 0.1747, 0.1904, 0.5747], ["Mg", 0.0075, 0.0682, 0.4363], ["O", 0.0632, 0.2325, 0.2887], ["H", 0.0395, 0.2754, 0.2591], ["H", 0.2782, 0.695, 0.2277], ["H", 0.8459, 0.3624, 0.2135], ["H", 0.6389, 0.6867, 0.2425], ["H", 0.5048, 0.052, 0.8401], ["H", 0.0418, 0.2188, 0.9102], ["H", 0.3081, 0.5375, 0.8887], ["H", 0.9611, 0.7397, 0.9217]]}, "definitions": "The barrier for holes is the channel's valence edge less the insulator's, and that for electrons is the insulator's conduction edge less the channel's. By our own rule, the glass's valence edge passes over one filled level for every 20 anions, which in oxides usually puts it 0.2 to 0.7 eV under the highest, and with nitrogen can put it further. Its conduction edge passes over up to as many empty levels that are spread over fewer than ten atoms.", "run_times": ["r²SCAN and HSE06 on the channel in our DFT code, 2 runs (3 to 12 atoms): 8 to 30 s each on 16 vCPUs (AMD EPYC, Intel Xeon).", "melt, quench and vibrations of the glass with PET-MAD, 6 runs (115 atoms): 2,476 to 5,601 s each on 4 vCPUs (AMD EPYC).", "r²SCAN relaxation of the glass in our DFT code, 6 runs (115 atoms): 113 to 581 s each on 16 vCPUs (AMD EPYC, Intel Xeon).", "levels of the glass in our DFT code, once with HSE06 and twice with dielectric-dependent PBE0, 6 runs (115 atoms): 352 to 670 s each on 16 vCPUs (AMD EPYC, Intel Xeon).", "melt and quench of the film with PET-MAD, 16 runs (141 atoms): 2,370 to 2,700 s each on 4 vCPUs (AMD EPYC).", "relaxation of the sheet on the film with PET-MAD and D3, 16 runs (177 atoms): 572 to 743 s each on 4 vCPUs (AMD EPYC).", "r²SCAN+rVV10 relaxation of the stack in our DFT code, 16 runs (177 atoms): 87 to 175 s each on 16 vCPUs (AMD EPYC, Intel Xeon)."]}